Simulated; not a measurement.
{"fragment": "Si3H8", "formula": "Si3H8", "covered_by": "N(CH3)2*, 5 in the cell, or 4.0 a nm²", "face": "tetragonal WSi₂(112)", "about": "Part of a network of reactions for the thermal atomic layer deposition of WSi2 on itself. The slab was cut from the crystal at rev-vdW-DF2's lattice (a = 3.226, c = 7.858 Å), and is 8.4 Å thick, with its lowest 57% of atoms held and Si outermost. In rev-vdW-DF2 it had the lowest surface energy of 19 endings of 9 low-index faces that aren't polar, each in its smallest cell, at chemical potentials midway between those of the film's equilibria with its two neighbouring solids. In rev-vdW-DF2's tests of this slab with Cl, CO and an adatom, a finer k-mesh than the energies' moved an energy of adsorption by up to 0.005 eV (0.3%), a wider cell (where the site was the same) by 0.04 eV (2.4%), and more held layers by 0.09 eV (5.5%), where the percentages are of those energies' mean size. Its outer atoms shift off their symmetric places, in patterns that lie within 0.02 eV a cell of one another. The film is taken to be this form of the crystal, though it may grow in another, or be amorphous.", "method": "Plane-wave PAW DFT in our DFT code. rev-vdW-DF2 made the structures and vibrations, from starts that learned potentials proposed, and r²SCAN+rVV10, optB88-vdW and RPBE are single points on those structures. optB88-vdW is close kin to rev-vdW-DF2, so their agreement shows little. RPBE has no dispersion, so it binds large fragments too weakly, to the slab and to each other. A star marks what is adsorbed. Energies are electronic, with no zero-point energy unless they say so. PET-MAD ran with D3 dispersion. The slab is W24Si60, with its lowest 48 atoms held, in a cell of 1.24 nm² by 30 Å, with a dipole correction. Its k-mesh is 2×2 shifted for structures and 3×3 for energies, which are extrapolated from a Gaussian smearing of 0.2 eV. Each energy had a search for lower electronic states. rev-vdW-DF2's also tested for a magnet, and the other methods have spin only where it found one. In a bond or a structure the slab's atoms are marked (s) and the layer's (l), and z is from the slab's highest atom under the layer alone. Atoms count as bonded within 1.22 times the sum of their covalent radii plus 0.1 Å, and hollows of different stacking aren't told apart. Wavenumbers are with the slab held still, so by the reduced mass the stretch of a bond to one of its atoms is too low, by up to about half where that atom is much the lighter. The layer is held still too, so the stretch of a heavy atom's bond to one of its light atoms can be several times too low. The layer's copies are spectators, and whatever the equation names is added to them. Every structure has that same count, which stay whole on the slab but are arranged anew, and its energy is taken against the layer alone, as its own search arranged it, which needn't be the lowest way. What is added can squeeze the spectators into the rest of a small cell, which can cost more than on a wide face at this coverage. Only a metal atom that is added, bare or in a complex, may bond to spectators, and not if one of its ligands is their like. Any other bond to one counts as another species, and so as another step. Whether such a layer would form, or last at a process's temperature, isn't tested here.", "the_layer_alone_in_rev-vdW-DF2": {"copies_by_their_bonds": {"N to 1 Si": 5}}, "known_errors": ["Against 9 binding energies of H, O and small molecules on Ru, Rh and Ir, derived from measurements, the mean absolute error was 0.33 eV (29% of the mean size) in rev-vdW-DF2, 0.49 (43%) in r²SCAN+rVV10, 0.33 (29%) in optB88-vdW and 0.29 (25%) in RPBE. In rev-vdW-DF2, all of them were too strong. RPBE's error is mostly that of NH₃ and two alkanes, which it binds too weakly or not at all. In rev-vdW-DF2, 7 differences between them of over 0.2 eV (0.61 on average) were 25% off, and 100% had the right sign. So rev-vdW-DF2 missed our pass mark (0.2 eV and 25%, with differences under 50% off and 85% right in sign). Trends between faces are barely tested. No measured case had a halogen, a precursor or a large ligand, or was on Mo or a compound.", "That check is of clean faces. Among spectators only two values were checked, water's binding among O on Ru and CO's barrier to burning among O on Rh (with 0.44 of a layer, against the measured 0.5), and the mean absolute error was 0.18 eV (20% of the mean size) in rev-vdW-DF2, 0.33 (37%) in r²SCAN+rVV10, 0.18 (21%) in optB88-vdW and 0.27 (30%) in RPBE. These are too few for a pass.", "A lower arrangement may exist. A fragment that is no step's reactant has seldom had such a start.", "Of 161 random states and tops on covered faces, a search twice as long from another seed found one lower by over 0.1 eV for 29 (18%), by 1.12 eV at most, and only a higher one for 25. It found one for 1 of the 2 that had none.", "In 14 random cases with no spin in the narrower cells, VASP's r²SCAN+rVV10 gave the saddles' heights over their two ends within 0.008 eV of this program's on average (1.0% of their mean size), and 0.04 eV at worst."], "search": "The learned potential PET-MAD relaxed 56 starts, and then 64 changes to the lowest. The starts brought the free molecule down onto the layer or into a hole in it, or took its poses from the clean face, so a lower form may lie behind a barrier. Some were set aside, as one of the slab's atoms left its site (2 starts). Another learned potential relaxed the lowest again. DFT relaxed 5 of the proposed structures.", "reaction": "Si3H8(g) → Si3H8*", "its_energy_eV": {"covered": {"rev-vdW-DF2": -0.43, "r²SCAN+rVV10": -0.44, "optB88-vdW": -0.6, "RPBE": 0.26, "range": "0.86 eV, 199% of their mean size (0.17 eV without RPBE)", "signs": "differ, but only by RPBE's"}, "clean": {"rev-vdW-DF2": -0.54, "r²SCAN+rVV10": -0.52, "optB88-vdW": -0.64, "RPBE": 0.28}}, "rise_from_the_clean_face_eV": {"rev-vdW-DF2": 0.11, "r²SCAN+rVV10": 0.08, "optB88-vdW": 0.04, "RPBE": -0.02, "range": "0.13 eV, of values near zero (0.07 eV without RPBE)", "signs": "too near zero to tell"}, "in_rev-vdW-DF2": {"bonded": "it lies clear of the slab", "bonded_on_the_clean_face": "no bond to the slab", "bonds_to_the_slab_Å": "none, and the nearest contact is 3.36 Å", "own_bonds_Å": {"Si1–H2": 1.49, "Si1–H3": 1.5, "Si1–H4": 1.49, "Si1–Si5": 2.35, "Si5–H6": 1.5, "Si5–H7": 1.5, "Si5–Si8": 2.35, "Si8–H9": 1.49, "Si8–H10": 1.49, "Si8–H11": 1.49}, "bader_charge_e": -0.0, "bader_charges_e": {"Si1": 1.93, "Si5": 1.28, "Si8": 1.93}, "work_function_eV": {"the_layer_alone": 3.69, "with_it": 3.8}, "wavenumbers_cm-1": "33 36 48 54 69 81 107 149 156 328 380 414 419 454 549 574 685 689 842 857 894 913 915 921 924 2105 2127 2139 2144 2151 2153 2155 2156", "to_the_nearest_spectators_Å": ["Si8–H(l) 3.14", "Si1–H(l) 3.17", "Si5–H(l) 3.20"], "structure_Å": "Si1 0.00 0.00 5.77; H2 -0.40 0.14 7.21; H3 1.49 -0.08 5.71; H4 -0.57 -1.27 5.25; Si5 -0.74 1.88 4.57; H6 -2.23 1.90 4.53; H7 -0.24 1.81 3.15; Si8 0.02 3.81 5.66; H9 -0.22 5.05 4.86; H10 1.49 3.71 5.95; H11 -0.70 3.94 6.96; H(l) 2.26 3.88 3.46; H(l) 0.72 -0.66 2.76; H(l) -1.97 3.71 2.25"}, "run_times": ["a search for a fragment's layers with the learned potential PET-MAD (165 atoms): 5,395 s on 16 vCPUs (AMD EPYC).", "anneals by molecular dynamics, and relaxations with a learned potential, and not DFT (129 atoms): 86 s on one shared H100.", "relaxations with a learned potential, and not DFT, 2 runs (129 to 140 atoms): 1 to 2 s each on one shared H100.", "rev-vdW-DF2 relaxation of a slab in our DFT code, 9 runs (129 to 140 atoms): 134 to 363 s each on 16 vCPUs (AMD EPYC).", "rev-vdW-DF2 single point on a slab in our DFT code, with a search for lower electronic states, 4 runs (129 to 140 atoms): 27 to 450 s each on 16 vCPUs (AMD EPYC, Intel Xeon).", "a search for a fragment's poses with the learned potential PET-MAD (95 atoms): 637 s on 16 vCPUs (AMD EPYC).", "a search for a fragment's poses among spectators with the learned potential PET-MAD (140 atoms): 1,059 s on 16 vCPUs (AMD EPYC).", "r²SCAN+rVV10 single point on a slab in our DFT code, with a search for lower electronic states, 2 runs (129 to 140 atoms): 130 to 365 s each on 16 vCPUs (AMD EPYC, Intel Xeon).", "optB88-vdW single point on a slab in our DFT code, with a search for lower electronic states, 2 runs (129 to 140 atoms): 58 to 158 s each on 16 vCPUs (AMD EPYC, Intel Xeon).", "RPBE single point on a slab in our DFT code, with a search for lower electronic states, 2 runs (129 to 140 atoms): 39 to 61 s each on 16 vCPUs (AMD EPYC, Intel Xeon).", "rev-vdW-DF2 force constants of an adsorbate by finite differences in our DFT code, 2 runs (140 atoms): 483 to 550 s each on 16 vCPUs (AMD EPYC)."]}